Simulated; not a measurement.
{"formula": "C12H10BrN3O2S", "space_group": "P-1", "property": "effective masses", "method": {"name": "r²SCAN+rVV10 without spin–orbit coupling or phonons, as the bare bands' conductivity masses, averaged over each edge's carriers at 300 K", "program": "The DFT code and BoltzTraP2 26.3.1"}, "notes": ["A carrier's mass is the harmonic mean over directions.", "The distance to the next band is the least at one k-point, among the states within 0.1 eV of the edge.", "Coordinates of k are in the reciprocal axes of the conventional cell."], "caution": "The crystal's structure or ground state is in some doubt; see the notes after the results.", "values": {"electron_mass_mₑ": 4.0, "electron_masses_by_direction_mₑ": {"at 26° from [1−1−1]": 1.8, "at 10° from [111]": 5.8, "at 21° from b": 24}, "electron_density_of_states_mass_mₑ": 5.4, "effective_density_of_conduction_states_at_300_K_per_cm3": 3.1e+20, "conduction_bottom_at": "Γ", "distance_to_the_next_conduction_band_eV": 0.02, "hole_mass_mₑ": 3.9, "hole_masses_by_direction_mₑ": {"at 16° from [1−1−1]": 1.7, "at 21° from [111]": 6.5, "at 21° from [01−1]": 32}, "hole_density_of_states_mass_mₑ": 5.1, "effective_density_of_valence_states_at_300_K_per_cm3": 2.9e+20, "valence_top_at": "zone-boundary point k = (0.5, −0.5, 0)", "distance_to_the_next_valence_band_eV": 0.2}, "structure": {"cell": {"a": 6.643, "b": 8.12, "c": 12.432, "alpha": 106.85, "beta": 95.65, "gamma": 95.82}, "sites": [["C", "2i", 0.0064, 0.0511, 0.1825], ["C", "2i", 0.065, 0.8722, 0.1549], ["C", "2i", 0.1567, 0.8987, 0.7477], ["C", "2i", 0.2178, 0.0006, 0.6742], ["C", "2i", 0.2466, 0.3426, 0.4304], ["C", "2i", 0.2499, 0.7564, 0.7479], ["C", "2i", 0.3168, 0.4556, 0.3722], ["C", "2i", 0.3235, 0.2642, 0.041], ["C", "2i", 0.3444, 0.1999, 0.4306], ["C", "2i", 0.4147, 0.713, 0.6855], ["C", "2i", 0.4854, 0.432, 0.316], ["C", "2i", 0.4878, 0.8265, 0.6274], ["H", "2i", 0.0541, 0.2195, 0.8324], ["H", "2i", 0.0942, 0.8283, 0.0669], ["H", "2i", 0.1159, 0.3654, 0.4755], ["H", "2i", 0.1478, 0.4318, 0.1258], ["H", "2i", 0.204, 0.8699, 0.2094], ["H", "2i", 0.2011, 0.6772, 0.7998], ["H", "2i", 0.2933, 0.1122, 0.4764], ["H", "2i", 0.3022, 0.0231, 0.0611], ["H", "2i", 0.3234, 0.5184, 0.0518], ["H", "2i", 0.4592, 0.4783, 0.7277], ["O", "2i", 0.1309, 0.1119, 0.6502], ["O", "2i", 0.3927, 0.9659, 0.625], ["N", "2i", 0.0886, 0.1711, 0.1451], ["N", "2i", 0.2376, 0.1358, 0.0782], ["N", "2i", 0.2495, 0.4146, 0.0694], ["S", "2i", 0.4875, 0.7741, 0.0411], ["Br", "2i", 0.1676, 0.6407, 0.3656]], "relaxed_in": "r²SCAN+rVV10", "starting_structure": "a measured one from the Crystallography Open Database"}, "ground_state": {"method": "r²SCAN+rVV10", "program": "dft", "energy_above_hull_meV_per_atom": 283, "magnetic_order": "none"}, "notes_on_the_results": {"notes": ["The remaining notes are on the crystal's structure and ground state.", "Its cell's c ends 7% shorter than in the measured structure from which it began. The calculation leaves out thermal and zero-point expansion.", "In our tests on crystals of molecules, so narrow a gap in r²SCAN+rVV10 was typically 25 to 40% narrower than HSE06's, which may itself be too narrow."], "on_the_method": {"known_error": "We have no test on crystals of molecules or on bands as narrow as its electrons' and holes', whose masses depend strongly on the functional, and whose real carriers often hop as small polarons."}}, "run_times": {"this_property": ["r²SCAN+rVV10 single point with band energies, 5 runs (58 atoms, 18 k-points): from 24 s (bands at 53 k-points) to 55 s (bands at 302 k-points) on 16 vCPUs, summing to 3.4 min.", "BoltzTraP2, band interpolation and Boltzmann transport (58 atoms, 5 bands, 488 irreducible k-points): 4 s on 4 vCPUs (AMD EPYC).", "Together these used 54 vCPU-minutes."]}}